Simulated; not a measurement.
{"formula": "BiMg2InO6", "space_group": "R3", "property": "Seebeck coefficient against doping and temperature", "of": {"carriers": "holes"}, "method": {"name": "Boltzmann equation at a constant relaxation time, on HSE06's bands with spin–orbit coupling, as our own script fitted them to its levels and r²SCAN's", "program": "The DFT code and BoltzTraP2 26.3.1", "known_error": "In our only tests with gaps over 1 eV in r²SCAN, on three oxides and TiCoSb, whose gaps reach 2.2 eV, it fell short of all 14 measured coefficients, typically by a third."}, "notes": ["BoltzTraP2 interpolated the bands from 230 k-points that symmetry leaves distinct, and misses further points near the edges by about 3 meV.", "Each mass is that of one parabolic band with as many holes and the same conductivity or Seebeck coefficient.", "The values without an axis are for grains of all orientations side by side.", "While one sign of carrier conducts, the coefficient depends on how the relaxation time changes with energy, and not on its length. The second set of values has scattering in proportion to the density of states, which in doped crystals missed measurements by more, nearly always falling short, and sometimes had the wrong sign.", "Doping only moves the Fermi level in the static crystal's bands, which is crude at 10²¹ per cm³. Phonon drag and polarons are left out, and whether the crystal can be so doped or so heated isn't calculated.", "The remaining notes are on the crystal's structure and ground state.", "The gap of an oxide of Zn, Cd, In or tetravalent Sn in r²SCAN is often half the real one."], "caution": "Some of these results are doubtful; see the notes after them.", "structure": {"cell": {"a": 5.339, "c": 14.292}, "sites": [["Bi", "3a", 0, 0, 0], ["Mg", "3a", 0, 0, 0.2075], ["Mg", "3a", 0, 0, 0.7063], ["In", "3a", 0, 0, 0.4935], ["O", "9b", 0.0332, 0.3615, 0.2709], ["O", "9b", 0.0457, 0.6826, 0.7693]], "relaxed_in": "r²SCAN", "starting_structure": "a calculated one from the Alexandria database"}, "values": {"net_doping_per_cm3": [1e+18, 1e+19, 1e+20, 1e+21], "seebeck_coefficient_microvolt_per_K": {"300 K": [764, 566, 369, 180], "600 K": [843, 644, 446, 250], "900 K": [882, 684, 486, 288]}, "seebeck_coefficient_with_scattering_by_density_of_states_microvolt_per_K": {"300 K": [697, 499, 303, 126], "600 K": [794, 596, 398, 205], "900 K": [846, 648, 450, 254]}, "seebeck_coefficient_by_axis_microvolt_per_K": {"a": {"300 K": [759, 561, 364, 175], "600 K": [836, 638, 440, 244], "900 K": [877, 678, 480, 283]}, "c": {"300 K": [778, 580, 382, 192], "600 K": [856, 657, 459, 263], "900 K": [892, 694, 496, 298]}}, "conductivity_over_relaxation_time_1e18_per_ohm_m_s": {"300 K": [0.0096, 0.096, 0.94, 8.5], "600 K": [0.0063, 0.063, 0.62, 5.9], "900 K": [0.0046, 0.046, 0.46, 4.4]}, "conductivity_over_relaxation_time_by_axis_1e18_per_ohm_m_s": {"a": {"300 K": [0.01, 0.1, 1.0, 8.8], "600 K": [0.0063, 0.063, 0.63, 5.9], "900 K": [0.0046, 0.046, 0.45, 4.4]}, "c": {"300 K": [0.0084, 0.084, 0.83, 7.8], "600 K": [0.0061, 0.061, 0.61, 5.9], "900 K": [0.0048, 0.048, 0.48, 4.6]}}, "fermi_level_below_the_valence_band_top_eV": {"300 K": [-0.17, -0.11, -0.05, 0.02], "600 K": [-0.4, -0.28, -0.16, -0.04], "900 K": [-0.65, -0.48, -0.3, -0.11]}, "conductivity_mass_in_electron_masses": {"300 K": [2.9, 3.0, 3.0, 3.3], "600 K": [4.5, 4.5, 4.5, 4.8], "900 K": [6.1, 6.1, 6.1, 6.3]}, "seebeck_mass_in_electron_masses": {"300 K": [8.2, 8.2, 8.2, 8.1], "600 K": [7.5, 7.5, 7.5, 7.3], "900 K": [6.8, 6.8, 6.8, 6.6]}, "highest_power_factor_over_relaxation_time_1e10_W_per_m_K2_s": {"300 K": 28, "600 K": 37, "900 K": 37}, "doping_at_that_power_factor_per_cm3": {"300 K": 1e+21, "600 K": 1e+21, "900 K": 1e+21}, "seebeck_coefficient_at_that_power_factor_microvolt_per_K": {"300 K": 180, "600 K": 250, "900 K": 288}, "gap_of_these_bands_eV": 2.62}, "ground_state": {"method": "r²SCAN", "program": "dft", "energy_above_hull_meV_per_atom": 0, "magnetic_order": "none"}, "notes_on_the_results": {"notes": ["The bands are r²SCAN's, corrected by a fit to HSE06's own levels at 54 k-points. Near the edges the fit misses a point that is left out of it by about 6 meV, on average.", "The bands have a gap of 2.62 eV, against a gap of 1.76 eV in r²SCAN with spin–orbit coupling.", "Within 0.3 eV of their top, the valence bands have maxima at a point near k = (0.19, 0.14, 0.12) (6 valleys), at Γ (one valley, 0.06 eV lower) and at the zone-boundary point k = (0, 0.5, 1) (3 valleys, 0.18 eV lower). Here k is in the reciprocal axes of the conventional cell. Valleys with a barrier of under 15 meV between them count as one.", "The highest power factor is sought among the dopings of 10¹⁷ to 10²¹ per cm³ that give the coefficient the carriers' own sign, and leave the Fermi level within 0.5 eV of the gap. At 300, 600 and 900 K it is still rising at one of those limits."]}, "run_times": {"this_property": ["r²SCAN+SOC single point with band energies, 5 runs (10 atoms, 98 k-points): from 7 s (bands at 6 k-points) to 23 s (bands at 153 k-points) on 16 vCPUs (AMD EPYC), summing to 67 s.", "Gaussian-process model of a hybrid's correction to the bands, 3 runs: 2 to 3 s each on 4 vCPUs (AMD EPYC), summing to 7 s.", "HSE06+SOC single point with band energies, 2 runs (10 atoms, 3×3×3 k-mesh, light settings): 1.7 min (bands at 20 k-points) and 1.9 min (bands at 28 k-points) on 16 vCPUs (AMD EPYC).", "BoltzTraP2, band interpolation and Boltzmann transport (10 atoms, 20 bands, 230 irreducible k-points): 17 s on 4 vCPUs (AMD EPYC).", "BoltzTraP2, band interpolation and search for valleys (10 atoms, 20 bands, 230 irreducible k-points): 8 s on 4 vCPUs (AMD EPYC).", "Together these used 78 vCPU-minutes."]}}